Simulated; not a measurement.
{"formula": "Rb2PbSeS2", "space_group": "P-1", "property": "Bader charges", "method": {"name": "r²SCAN+rVV10, with Bader's analysis of the density", "program": "our DFT code", "known_error": "In our tests on over 100 crystals, our DFT code's and VASP's mean charges of an element differed by 0.01 e in the median, and by about 0.3 e at most, in perchlorates, where our DFT code's match a calculation with all the electrons."}, "notes": ["Sites are numbered by element in the order of the structure's list, and are given only where an element's atoms differ by 0.05 e or more.", "A Bader charge is not an oxidation state: in a salt it's usually smaller, and in an alloy it also counts how the atoms share the space.", "Our own script averages the atoms' charges, and gives any maximum of the density on a bond between two like atoms of a non-metal or metalloid to those atoms.", "The values leave out spin–orbit coupling."], "caution": "The crystal's structure or ground state is in some doubt; see the notes after the results.", "structure": {"cell": {"a": 6.998, "b": 7.841, "c": 8.567, "alpha": 74.84, "beta": 72.89, "gamma": 67.63}, "sites": [["Rb", "2i", 0.0874, 0.1879, 0.1376], ["Rb", "2i", 0.3756, 0.5285, 0.3015], ["Pb", "2i", 0.3556, 0.064, 0.696], ["Se", "2i", 0.1386, 0.4037, 0.7212], ["S", "2i", 0.2776, 0.9349, 0.4794], ["S", "2i", 0.3788, 0.8155, 0.9365]], "relaxed_in": "r²SCAN+rVV10", "starting_structure": "a calculated one from the Open Quantum Materials Database"}, "values": {"mean_charges_e": {"Rb": 0.82, "Pb": 1.1, "Se": -0.89, "S": -0.93}, "charges_of_unlike_sites_e": {"S1": -0.88, "S2": -0.98}, "mean_basin_volumes_Å3": {"Rb": 29.4, "Pb": 24.3, "Se": 45.3, "S": 38.0}}, "ground_state": {"method": "r²SCAN+rVV10", "program": "our DFT code", "energy_above_hull_meV_per_atom": 74, "magnetic_order": "none"}, "notes_on_the_results": {"notes": ["The remaining notes are on the crystal's structure and ground state.", "Spin–orbit coupling narrows the gap in r²SCAN+rVV10 little, if at all. In our tests on such compounds of Pb, Bi or Po, that gap was typically 20 to 30% narrower than HSE06's, which may itself be too wide."]}, "run_times": {"this_property": ["Our DFT code, r²SCAN+rVV10 single point with Bader charges (12 atoms, 100 k-points): 18 s on 16 vCPUs (Intel Xeon)."]}}